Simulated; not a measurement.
{"material": "amorphous Zr₃₆Si₃₅Hf₂₃Ti₆ oxide", "nominal_atomic_percent": {"Hf": 7.67, "O": 66.67, "Si": 11.67, "Ti": 2.0, "Zr": 12.0}, "how_its_cells_were_made": "The learned potential PET-MAD-S 1.6 cooled 6 melts of about 100 atoms (starting temperature 3900 to 4300 K) at 85 to 95 K/ps, with its pressure corrected to DFT's, to 45% of their starting temperature, and then to 300 K in a few ps. VASP, in r²SCAN+rVV10 without spin, then relaxed each glass's atoms and volume at 0 K. Springs kept the hot anions from pairing. So fast a quench leaves more disorder than a real glass has, and the composition may really crystallise or unmix.", "cell": "Number 1 of 6. One cell's values scatter about the glass's.", "atoms_in_the_cell": {"Hf": 8, "O": 68, "Si": 12, "Ti": 2, "Zr": 12}, "structure": {"method": "A learned potential's quench, last relaxed in r²SCAN+rVV10 by our DFT code.", "cubic_cell_side_angstrom": 11.203, "positions_angstrom": {"Hf": [[3.18, 7.58, 2.51], [5.97, 9.23, 2.99], [1.56, 3.19, 7.01], [5.54, 1.33, 3.63], [7.29, 11.1, 0.55], [4.95, 1.86, 6.92], [10.22, 10.45, 2.13], [0.25, 10.77, 7.02]], "O": [[10.83, 8.88, 7.19], [3.92, 9.26, 3.53], [7.47, 9.42, 1.64], [5.22, 3.1, 2.52], [11.16, 1.87, 10.85], [3.32, 0.94, 3.46], [6.56, 8.94, 8.02], [5.5, 7.54, 10.24], [8.1, 7.12, 9.91], [4.31, 2.59, 5.0], [0.06, 5.97, 0.04], [4.52, 5.91, 2.13], [11.16, 10.71, 9.19], [9.17, 0.73, 4.41], [9.26, 9.55, 3.78], [3.27, 2.2, 7.68], [9.41, 4.37, 10.06], [2.15, 4.34, 0.4], [2.65, 8.11, 0.39], [5.67, 0.59, 1.65], [8.99, 1.86, 9.02], [7.72, 9.96, 5.9], [2.6, 3.6, 3.42], [8.78, 2.5, 6.37], [3.1, 6.47, 4.28], [5.35, 0.25, 5.57], [3.16, 10.94, 10.2], [0.96, 6.88, 5.85], [4.77, 11.14, 8.01], [7.1, 2.35, 4.34], [10.22, 6.35, 7.58], [6.91, 7.95, 4.0], [10.14, 8.21, 1.91], [8.72, 3.46, 1.54], [0.55, 0.18, 2.77], [4.98, 8.28, 1.45], [5.57, 5.11, 5.13], [1.68, 1.97, 5.36], [6.08, 4.54, 0.08], [7.15, 1.83, 10.99], [9.49, 5.52, 3.38], [9.1, 0.55, 1.15], [2.63, 4.77, 6.2], [6.07, 10.03, 10.51], [11.11, 4.11, 6.44], [7.91, 5.05, 6.24], [1.12, 10.21, 5.32], [6.93, 10.92, 3.68], [5.99, 3.48, 7.21], [1.66, 3.42, 9.2], [9.63, 3.27, 4.09], [9.56, 0.15, 7.02], [7.08, 0.86, 7.53], [0.0, 4.09, 2.0], [3.89, 2.82, 10.54], [11.13, 9.97, 0.37], [3.76, 8.88, 8.92], [5.9, 6.05, 7.62], [3.48, 5.36, 9.5], [10.77, 8.12, 10.04], [1.49, 6.33, 2.0], [9.73, 7.19, 5.24], [7.65, 6.59, 1.72], [2.13, 10.8, 7.84], [3.34, 7.22, 6.85], [0.49, 1.59, 7.8], [8.7, 9.87, 10.16], [1.52, 8.82, 2.56]], "Si": [[6.33, 4.91, 6.55], [10.77, 7.48, 6.49], [2.8, 2.27, 4.28], [8.61, 2.2, 4.79], [0.94, 5.08, 1.13], [2.84, 4.01, 10.16], [8.68, 1.36, 7.56], [9.7, 4.09, 2.62], [3.44, 10.48, 8.63], [8.29, 10.57, 4.54], [10.34, 9.71, 10.13], [2.49, 6.33, 5.81]], "Ti": [[7.16, 8.67, 9.65], [6.34, 10.5, 6.93]], "Zr": [[4.37, 6.82, 8.48], [1.24, 1.25, 9.57], [9.82, 6.18, 9.59], [6.04, 6.35, 0.76], [8.73, 7.48, 3.2], [4.2, 9.19, 10.93], [0.57, 7.92, 0.78], [9.24, 2.55, 10.88], [4.3, 4.64, 3.72], [2.04, 10.44, 3.68], [9.7, 5.07, 5.59], [5.51, 2.74, 0.53]]}}, "density": {"method": "The volume that VASP's r²SCAN+rVV10 gave after the learned potential's quench.", "known_error": "It was 4% from the measured density (root mean square) in 45 oxide glasses and dense films.", "g_per_cm3": 4.78}, "thermal_conductivity": {"method": "Calculated by the harmonic theory of Allen and Feldman, in r²SCAN+rVV10 without spin, by our plane-wave PAW DFT code. That relaxed the cell's atoms again at its volume, to 0.003 eV/Å, and found its force constants by perturbation theory, at 500 eV and Γ. They were interpolated to 4×4×4 wavevectors, with the long-ranged forces of the Born charges. A mode's diffusivity sums its couplings to the others by the heat flux, and we gave that sum's delta function a Gaussian's standard deviation of 1.2 meV, which is four spacings of the lower half of the modes. The modes have Bose–Einstein statistics, and the structure is frozen at every temperature. Anharmonicity, the long free paths of sound waves, any electrons' heat and a film's interfaces are left out.", "known_error": "It usually reads low, and it failed its check on films. For about 55 bulk oxide glasses at room temperature, it gave a median 0.8 of the measured value, and 0.65 to 1.1 for eight in ten. About a quarter of those were measured as diffusivities, which we multiplied by our own heat capacities. For 19 oxide and nitride films the median was 0.8 too, but that range was 0.5 to 1.6, and it predicted the changes between one laboratory's films no better than assuming none. In–Zn and In–Ga–Zn oxides read 0.45 to 0.75, and no oxide of Hf or Zr could be checked. Other temperatures are nearly unchecked, and the cold values can be much lower still, as Si₃N₄'s was at 100 K.", "at_300_k_w_per_m_k": 0.716, "along_x_y_and_z_at_300_k_w_per_m_k": [0.746, 0.723, 0.679], "by_temperature_w_per_m_k": {"100 K": 0.378, "150 K": 0.509, "200 K": 0.601, "250 K": 0.668, "300 K": 0.716, "400 K": 0.78, "500 K": 0.818, "600 K": 0.841}}, "dielectric_response": {"method": "Perturbation theory in r²SCAN+rVV10 by our DFT code, on a shifted 2×2×2 mesh, with the ions' part from the harmonic modes at Γ. One soft mode can dominate that part in a cell.", "known_error": "These weren't themselves checked against measurements. In 356 oxide cells both constants were a median 2% above those of a method in VASP, whose static constant erred by about 25% against measured oxides. That one was 1.6 to 1.8 times too high for five of nine films with much La or Zr, and only 0.4 to 0.6 of the four highest measured constants, those of Nb₂O₅, SrTa₂O₆, LaLuO₃ and a bismuth borate.", "electronic_dielectric_constant": 3.46, "static_dielectric_constant": 11.8, "mean_born_charges_e": {"Hf": 4.68, "O": -2.16, "Si": 3.53, "Ti": 4.52, "Zr": 4.86}}, "run_times": ["r²SCAN+rVV10 relaxation, perturbation theory with a field and Allen–Feldman sums in our DFT code (102 atoms): 607 s on 16 vCPUs (AMD EPYC)."]}